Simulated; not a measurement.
{"formula": "YPt4Cu", "space_group": "F-43m", "property": "plasma frequency and Fermi velocity", "method": {"name": "r²SCAN", "program": "The DFT code and BoltzTraP2 26.3.1", "known_error": "In our tests on 28 metals, its plasma frequencies missed the measured ones by 13% in the median and were mostly too high, most of all in the magnets Fe and FeSn, at 1.7 and 2.6 times the measured."}, "notes": ["BoltzTraP2 interpolated the bands from 172 irreducible k-points. The sums over the Fermi surface are at 300 K, without spin–orbit coupling. The plasma frequency is Drude's, unscreened. All electrons are taken to have one mean free path λ, which isn't calculated. Correlations that make electrons heavier are left out."], "structure": {"cell": {"a": 7.463}, "sites": [["Y", "4a", 0, 0, 0], ["Pt", "16e", 0.6243, 0.6243, 0.6243], ["Cu", "4c", 0.25, 0.25, 0.25]], "relaxed_in": "r²SCAN", "starting_structure": "a calculated one from the Alexandria database"}, "values": {"plasma_frequency_eV": 5.08, "rms_fermi_velocity_1e5_m_per_s": 5.09, "resistivity_times_mean_free_path_1e-16_ohm_m2": 11.2}, "ground_state": {"method": "r²SCAN", "program": "dft", "energy_above_hull_meV_per_atom": 78, "magnetic_order": "none"}, "notes_on_the_results": {"notes": ["On their own k-mesh, these sums have 0.66 states per eV and atom at the Fermi level."]}, "run_times": {"this_property": ["r²SCAN single point with band energies, 5 runs (6 atoms, 432 k-points): from 12 s (bands at 35 k-points) to 52 s (bands at 320 k-points) on 4 vCPUs (Intel Xeon), summing to 2.5 min.", "BoltzTraP2, band interpolation and Boltzmann transport, 3 runs (6 atoms, 5 bands): from 8 s (35 irreducible k-points) to 9 s (172 irreducible k-points) on 4 vCPUs (AMD EPYC), summing to 25 s.", "Together these used 12 vCPU-minutes."]}}